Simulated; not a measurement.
{"formula": "Li3Y2NpSe6", "space_group": "C2/m", "property": "electric field gradients and quadrupole couplings", "method": {"name": "r²SCAN", "program": "dft", "known_error": "In our tests on 74 crystals, none a known magnet or with a U, 83 quadrupole couplings lay typically 10% from the measured ones, but small ones can be far off, and in four salts with nearly degenerate d orbitals Fe's Mössbauer splittings were mostly 1.6 to 3 times too large."}, "notes": ["The gradients are for atoms at rest. Vzz is the tensor's principal value of largest size. A coupling is the size of eQVzz/h, for the isotope's tabulated quadrupole moment Q (Stone, IAEA, INDC(NDS)-0833, 2021). A site's number counts its element's sites in the structure's order.", "Spin–orbit coupling is left out, which can move the gradients at and beside Np. In our tests it moved some heavy elements' by next to nothing, and Bi's in Bi₂Se₃ by over half.", "The gradients are those of the magnetic state, whose order, uneven filling of the orbitals or slight distortion can give a site a gradient or an asymmetry that the structure's symmetry forbids. Where it makes a site's atoms differ, the largest is given. An NQR line leaves out the hyperfine field of that order, which would split it.", "The remaining notes are on the crystal's structure and ground state.", "A partly filled 5f shell has several states in r²SCAN, and a calculation can end in one that is up to 0.1 eV per atom above the lowest, with another gap and another ranking of the magnetic orders.", "The ground state's moments on neptunium are the spins alone, without the orbital moments that spin–orbit coupling brings. The real moments on neptunium, and their order, may be quite different, or they may vanish.", "r²SCAN puts the filled 5f levels of neptunium too high and the empty ones too low, so the real gap may be much wider than r²SCAN's.", "With spin–orbit coupling a gap in r²SCAN is usually too narrow, so it needn't be nearer the real one than the gap without.", "r²SCAN can choose the wrong magnetic order, or give one to a crystal that really has none."], "caution": "Some of these results are doubtful; see the notes after them.", "structure": {"cell": {"a": 7.118, "b": 12.334, "c": 6.904, "beta": 110.07}, "sites": [["Li", "2a", 0, 0, 0], ["Li", "4g", 0, 0.3304, 0], ["Y", "4h", 0, 0.1664, 0.5], ["Np", "2d", 0, 0.5, 0.5], ["Se", "4i", 0.2441, 0, 0.7537], ["Se", "8j", 0.2457, 0.1702, 0.2473]], "relaxed_in": "r²SCAN", "starting_structure": "a calculated one from the Alexandria database"}, "values": {"sites": {"Li1": {"Vzz_1e21_V_per_m2": -0.027, "asymmetry": 0.8, "Vzz_axis": "towards a neighbouring Se", "isotope": "7Li", "quadrupole_coupling_size_MHz": 0.026, "highest_NQR_line_MHz": 0.014}, "Li2": {"Vzz_1e21_V_per_m2": 0.017, "asymmetry": 0.08, "Vzz_axis": "at 72° to its shortest bond (to Se)", "isotope": "7Li", "quadrupole_coupling_size_MHz": 0.017, "highest_NQR_line_MHz": 0.008}, "Y": {"Vzz_1e21_V_per_m2": 0.59, "asymmetry": 0.1}, "Np": {"Vzz_1e21_V_per_m2": null}, "Se1": {"Vzz_1e21_V_per_m2": -1.29, "asymmetry": 0.15}, "Se2": {"Vzz_1e21_V_per_m2": -1.27, "asymmetry": 0.36}}}, "ground_state": {"method": "r²SCAN", "program": "dft", "energy_above_hull_meV_per_atom": 7, "magnetic_order": "ferromagnetic", "kind_of_order_is_decided_in_this_method": false}, "notes_on_the_results": {"notes": ["In 10²¹ V/m², Vzz comes out as +9.69 (asymmetry 0.04) at Np. That isn't given as a value, since the f shell may be partly filled, and this calculation can't be relied on for which of its orbitals are filled.", "Where the asymmetry is near 1, Vzz's sign and axis say little.", "The remaining notes are on the crystal's structure and ground state.", "The magnetic order is undecided, since the lowest states are too close to rank with confidence.", "The gap depends on the order: in r²SCAN and on the same k-points, another state, with opposed spins and no net moment, has a gap that is 0.11 eV wider.", "The magnetic order is in doubt, since the runs that ranked the orders may have filled the orbitals differently."]}, "run_times": {"this_property": ["r²SCAN single point with electric field gradients (12 atoms, 162 k-points, spin-polarised): 50 s on 16 vCPUs (Intel Xeon)."]}}